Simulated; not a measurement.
{"formula": "HfIr6Ga5", "space_group": "Immm", "property": "Mössbauer parameters", "of": {"nucleus": "193Ir"}, "method": {"name": "r²SCAN", "program": "dft", "known_error": "These runs use's own PAW data, which differ from the ground state's."}, "notes": ["Spin–orbit coupling is left out, which can move the gradients at and beside Hf and Ir. In our tests it moved some heavy elements' by next to nothing, and Bi's in Bi₂Se₃ by over half."], "values": {"sites": {"Ir1": {"isomer_shift_mm_per_s": -0.52, "quadrupole_splitting_mm_per_s": 1.28, "Vzz_1e21_V_per_m2": 7.6, "asymmetry": 0.77, "Vzz_axis": "along b"}, "Ir2": {"isomer_shift_mm_per_s": -0.76, "quadrupole_splitting_mm_per_s": 2.34, "Vzz_1e21_V_per_m2": 15.2, "asymmetry": 0.02, "Vzz_axis": "at 52° to its shortest bond (to Ga)"}}, "mean_isomer_shift_mm_per_s": -0.68}, "structure": {"cell": {"a": 4.162, "b": 6.693, "c": 12.449}, "sites": [["Hf", "2a", 0, 0, 0], ["Ir", "4h", 0, 0.2319, 0.5], ["Ir", "8l", 0, 0.2582, 0.1701], ["Ga", "2d", 0.5, 0, 0.5], ["Ga", "4i", 0, 0, 0.3296], ["Ga", "4j", 0.5, 0, 0.1618]], "relaxed_in": "r²SCAN", "starting_structure": "a calculated one from the Alexandria database"}, "ground_state": {"method": "r²SCAN", "program": "dft", "energy_above_hull_meV_per_atom": 53, "magnetic_order": "none"}, "notes_on_the_results": {"notes": ["The parameters are for atoms at rest. Velocities are for the γ ray of 73 keV. The splitting has the sign of eQVzz, for the ground level's tabulated quadrupole moment Q of +751 mb (Stone, IAEA, INDC(NDS)-0833, 2021). A site's number counts its element's sites in the structure's order.", "By Löwdin's projections in the DFT code, Ir1's d orbitals hold 8.10 electrons, and dxy + dx²−y² − (dxz + dyz)/2 − dz² is −0.08, with z along the axis of Vzz; Ir2's d orbitals hold 8.12 electrons, and dxy + dx²−y² − (dxz + dyz)/2 − dz² is −0.08, with z along the axis of Vzz. These counts move charge from anions to cations, so they compare only between sites with like neighbours, and to about 0.03 electron. A positive imbalance makes Vzz more positive, but uneven p orbitals, which aren't counted, often outweigh it.", "The isomer shift is against Ir metal, from the density at the nucleus by a straight line that is fitted to the measured shifts of 7 sites. So few sites make the known error itself unsure, and five of them are complex ions, which we calculated in salts of our own choice."]}, "run_times": {"this_property": ["r²SCAN single point with electric field gradients (12 atoms, 1,080 k-points): 75 s on 4 vCPUs (Intel Xeon).", "r²SCAN single point with electric field gradients on a coarser k-mesh as a check (12 atoms, 480 k-points): 76 s on 4 vCPUs (Intel Xeon).", "r²SCAN single point (12 atoms, 480 k-points): 67 s on 4 vCPUs (Intel Xeon).", "Together these used 15 vCPU-minutes."]}}